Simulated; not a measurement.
{"formula": "Au3VSe4", "space_group": "P-43m", "property": "dielectric response", "method": {"name": "r²SCAN perturbation theory for the field, and r²SCAN+rVV10 finite displacements for the vibrations, at 0 K", "program": "dft", "known_error": "In our tests against measurements, in r²SCAN, electronic permittivities over 5, in transition metals' compounds, were typically 16% too high (12 crystals), and static ones under 20 in those compounds were 13% off (10, mostly measured at room temperature)."}, "notes": ["In our tests on crystals that have gaps under 1.5 eV and no Pb or Bi, the electronic permittivity was up to 40% off.", "The indices and the reflectance, at normal incidence, hold well below the gap and above the vibrations, and the polarisability is by Clausius and Mossotti's relation.", "Tensors have x along a and y in the plane of a and b, and a Born tensor is that of the atom at its site's listed position, with a row for each direction of the field.", "The listed frequencies are harmonic, at Γ and transverse, with each degenerate set given once. Stability away from Γ wasn't calculated.", "The static permittivity is for a cell that keeps its shape, so it leaves out any part from a piezoelectric strain.", "The values leave out spin–orbit coupling."], "caution": "Some of these results are doubtful; see the notes after them.", "structure": {"cell": {"a": 5.952}, "sites": [["Au", "3c", 0, 0.5, 0.5], ["V", "1b", 0.5, 0.5, 0.5], ["Se", "4e", 0.2642, 0.2642, 0.2642]], "relaxed_in": "r²SCAN+rVV10", "starting_structure": "a calculated one from the Alexandria database"}, "values": {"static_permittivity": 10.3, "electronic_permittivity": 9.24, "ionic_permittivity": 1.05, "refractive_index": 3.04, "principal_refractive_indices": [3.04, 3.04, 3.04], "birefringence": 0.0, "reflectance_below_the_gap": 0.255, "electronic_polarisability_Å3_per_formula_unit": 36.9, "static_permittivity_tensor": [[10.3, 0, 0], [0, 10.3, 0], [0, 0, 10.3]], "electronic_permittivity_tensor": [[9.24, 0, 0], [0, 9.24, 0], [0, 0, 9.24]], "born_charges_e": [{"site": "Au", "mean": 0.46, "tensor": [[0.09, 0, 0], [0, 0.65, 0], [0, 0, 0.65]]}, {"site": "V", "mean": 0.23}, {"site": "Se", "mean": -0.4, "tensor": [[-0.4, -0.74, -0.74], [-0.74, -0.4, -0.74], [-0.74, -0.74, -0.4]]}], "infrared_active_frequencies_cm-1": [69, 111, 190, 282], "permittivity_that_each_adds": [0.38, 0.5, 0.12, 0.05], "other_optical_frequencies_cm-1": [23, 180, 200, 202], "highest_polar_longitudinal_frequency_cm-1": 283}, "ground_state": {"method": "r²SCAN+rVV10", "program": "dft", "energy_above_hull_meV_per_atom": 159, "magnetic_order": "none"}, "notes_on_the_results": {"notes": ["The least direct gap is only 0.94 eV in r²SCAN+rVV10, whose gaps are usually too narrow, so the electronic permittivity and the figures that grow with it may be too large. In our tests r²SCAN's ε∞ was 7% above measurement in GaAs, but 29% in Cu₂O, whose band edge has d states.", "Of the 1.05 that the ions add to the mean permittivity, 0.50 comes from the vibration at 111 cm⁻¹ (kinetic energy 43% Se, 39% Au and 18% V), 0.38 from that at 69 cm⁻¹ (80% Au and 20% Se) and 0.12 from that at 190 cm⁻¹ (82% Se and 18% Au). The polar vibrations' mean frequency, weighted by what each adds and taken over inverse squares, is 92 cm⁻¹.", "The lowest optical vibration's kinetic energy is 86% Au and 14% Se, and the highest one's 76% V and 22% Se.", "The remaining notes are on the crystal's structure and ground state.", "At its size, the gap in r²SCAN+rVV10 is typically 20 to 40% too narrow, by our tests, and can be under half the real one."]}, "run_times": {"this_property": ["r²SCAN+rVV10 finite-difference Γ-point phonons with their ground state (8 atoms, 108 k-points): 70 s on 16 vCPUs (Intel Xeon).", "r²SCAN DFPT permittivity and Born charges with their ground state (8 atoms, 108 k-points, further k-points of its own for the field's response): 1.8 min on 4 vCPUs (AMD EPYC).", "Together these used 26 vCPU-minutes."]}}